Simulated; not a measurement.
{"formula": "YIn7", "space_group": "Fm-3m", "property": "orbital make-up of the electronic states", "method": {"name": "r²SCAN, with Löwdin's projections of the states", "program": "our DFT code", "known_error": "In our tests on 61 crystals, our DFT code and VASP agreed within 0.05 eV on a centre and 1 point on a share nine times in ten, but another choice of orbitals often changes a share by 10 to 60% of itself, and typically moves a centre by 0.1 eV, or by 0.3 for an early metal's d and 0.7 for a metal's p."}, "notes": ["Our DFT code projects the states on free atoms' orbitals, made orthogonal by Löwdin's method, and our own script averages over energy, so counts and shares are approximate.", "A shell's centre is the mean energy of the middle 80% of its filled states, over all its element's atoms, and its marks are the means around their 10% and 90% points. Its count includes its share of the bonds, so a formally empty shell has one too.", "Energies are from the Fermi level, and states are counted down to −17 eV. A shell may have gaps between its marks, so its centre is a mean and needn't be a level. Weight in a distant band can pull a mark far out, and the centre too.", "Densities of states are of both spins, and are converged to about 5%, except beside narrow peaks and in dips. Those at the Fermi level are averaged over about 0.1 eV, so beside a steep edge they take in its tail.", "The rest of the states lies in shells that aren't named, such as most elements' outer s, or in no orbital, as between the atoms. Most metals' empty p shells aren't projected on, so their neighbours' counts and shares take in part of that weight.", "The d shell of Y is wide enough to take in part of the neighbours' states, so its weight in the filled states and at the Fermi level can be too high.", "These states are calculated without spin–orbit coupling, which would split In 5p."], "values": {"filled_shells": {"Y 4d": {"electrons_per_atom": 2.3, "centre_eV": -2.14, "lower_mark_eV": -5.8, "upper_mark_eV": -0.4}, "In 5s": {"electrons_per_atom": 1.2, "centre_eV": -4.82, "lower_mark_eV": -8.4, "upper_mark_eV": -1.1}, "In 5p": {"electrons_per_atom": 1.8, "centre_eV": -3.41, "lower_mark_eV": -7.7, "upper_mark_eV": -0.6}}, "states_at_the_fermi_level_per_eV_per_atom": 0.45, "mean_states_per_eV_per_atom_in_ranges_from_the_fermi_level": {"−1.5 to 0 eV": 0.45, "−0.3 to 0 eV": 0.49, "0 to 0.3 eV": 0.43, "0 to 1.5 eV": 0.52}, "shares_at_the_fermi_level_percent": {"In 5p": 56, "In 5s": 23, "Y 4d": 17, "the rest": 3}, "states_at_the_fermi_level_per_eV_per_atom_of_its_element": {"Y 4d": 0.62, "In 5s": 0.12, "In 5p": 0.29}}, "structure": {"cell": {"a": 9.37}, "sites": [["Y", "4a", 0, 0, 0], ["In", "4b", 0.5, 0.5, 0.5], ["In", "24d", 0, 0.25, 0.25]], "relaxed_in": "r²SCAN", "starting_structure": "a calculated one from the Alexandria database"}, "ground_state": {"method": "r²SCAN", "program": "our DFT code", "energy_above_hull_meV_per_atom": 52, "magnetic_order": "none"}, "notes_on_the_results": {"notes": ["Within 1.5 eV of the Fermi level the density of states, per eV and atom and averaged over about 0.1 eV, is highest (0.67) at +1.15 eV. Within 1.5 eV of the Fermi level it is lowest (0.34) at −1.00 eV."]}, "run_times": {"this_property": ["Our DFT code, r²SCAN single point with density of states (8 atoms, 7×7×7 k-mesh, 12×12×12 k-mesh for the density of states): 24 s on 4 vCPUs (AMD EPYC)."]}}